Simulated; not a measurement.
{"step": "SiCl2N(C(CH3)(NCH(CH3)2))(CH(CH3)2)* → iPr-amd* + SiCl2*", "abbreviations": {"iPr-amd": "N,N'-diisopropylacetamidinate, C8H17N2"}, "face": "CoSi₂(111)", "about": "Part of a network of reactions for the thermal atomic layer deposition of CoSi2 on itself. The slab was cut from the crystal at rev-vdW-DF2's lattice (a = 5.349 Å), and is 10.7 Å thick, with its lowest 50% of atoms held and Si outermost. In rev-vdW-DF2 it had the lowest surface energy of 18 endings of 9 low-index faces that aren't polar, each in its smallest cell, at chemical potentials midway between those of the film's equilibria with its two neighbouring solids. In rev-vdW-DF2's tests of this slab with Cl, CO and an adatom, a finer k-mesh than the energies' moved an energy of adsorption by up to 0.02 eV (1.6%), a wider cell (where the site was the same) by 0.01 eV (1.2%), and more held layers by 0.09 eV (7.5%), where the percentages are of those energies' mean size.", "method": "Plane-wave PAW DFT in our DFT code. rev-vdW-DF2 made the structures and vibrations, from starts that learned potentials proposed, and r²SCAN+rVV10, optB88-vdW and RPBE are single points on those structures. optB88-vdW is close kin to rev-vdW-DF2, so their agreement shows little, and RPBE has no dispersion, so it binds large fragments too weakly. A star marks what is adsorbed. Each fragment is alone in its cell on a clean face, where a film that grows is crowded and rough. Energies are electronic, with no zero-point energy unless they say so. The slab is Co48Si96, with its lowest 72 atoms held, in a cell of 1.49 nm² by 30 Å, with a dipole correction. Its k-mesh is 2×2 shifted for structures and 3×3 shifted for energies, which are extrapolated from a Gaussian smearing of 0.2 eV. Each energy had a search for lower electronic states. rev-vdW-DF2's also tested for a magnet, and the other methods have spin only where it found one. Wavenumbers are with the slab held still, so by the reduced mass the stretch of a bond to one of its atoms is too low, by up to about half where that atom is much the lighter. Reactants and products are each at their lowest found, and apart, from runs that aren't among those timed here. Atoms count as bonded within 1.22 times the sum of their covalent radii plus 0.1 Å, and hollows of different stacking aren't told apart.", "search": "The learned potential PET-MAD began 18 scans and 40 guesses with the bonds half made, and refined the lowest, which it also tried at 24 other places. Another learned potential climbed from 32 copies of the lowest tops. DFT tried 3 of the lowest paths, and a lower one may exist. Moves between sites and conformers are taken to be faster than the step. One calculator jumped between all these structures, which is the likely cause of any warning on its trajectory's energy.", "known_errors": ["Against 15 barriers of small molecules on Ru, Rh, Ir and NiAl, derived from measurements (three are those of functionals that match molecular beams, one of them RPBE), the mean absolute error was 0.41 eV (46% of the mean size) in rev-vdW-DF2, 0.50 (55%) in r²SCAN+rVV10, 0.35 (39%) in optB88-vdW and 0.16 (18%) in RPBE. On average rev-vdW-DF2 put the 7 from the gas 0.56 eV (77%) too low, the 5 splittings on the surface 0.29 eV (31%) too low and the 3 recombinations 0.28 eV (22%) too high. In rev-vdW-DF2, 29 differences between them of over 0.2 eV (0.87 on average) were 58% off, and 86% had the right sign. So rev-vdW-DF2 missed our pass mark (0.2 eV and 25%, with differences under 50% off and 85% right in sign). RPBE met it. Trends between faces are barely tested. No measured case had a halogen, a precursor or a large ligand, or was on Mo or a silicide.", "A random 162 steps were searched again on PET-MAD alone, about three times as hard and from another seed. In rev-vdW-DF2 its top was over 0.1 eV lower (about 14% of a typical barrier) in 24, and that much higher in 11. Only 10 of the lower ones were converged saddles that lead to the products, and those were at most 0.5 eV lower.", "As a test of the program alone, VASP made r²SCAN+rVV10 single points on the same structures for 1099 steps of smaller fragments without spin. Its barriers differed from our DFT code's by a mean 0.004 eV (0.6% of their mean size), and by at most 0.03."], "outcome": "The top is a saddle that was converged on DFT's forces, with a negative curvature along its mode. DFT relaxations from its two sides gave the structures before and after it. Those could stop at 0.05 eV/Å, so either may be a shelf and no true minimum.", "top_above_the_reactants_eV": {"rev-vdW-DF2": 0.98, "r²SCAN+rVV10": 0.94, "optB88-vdW": 1.05, "RPBE": 1.24, "range": "0.30 eV, 29% of their mean size (0.11 eV without RPBE)"}, "reaction_energy_eV": {"rev-vdW-DF2": 0.08, "r²SCAN+rVV10": -0.15, "optB88-vdW": 0.19, "RPBE": 0.11, "range": "0.34 eV, 257% of their mean size (0.34 eV without RPBE)", "signs": "differ"}, "rates": {"about": "By transition-state theory, at kT/h over the highest in free energy of the top and the two sides, with no tunnelling, diffusion or count of equivalent paths. Where two fragments meet, a constant is per site, and is to be multiplied by both coverages. The adsorbate's atoms vibrate harmonically on a rigid slab, with imaginary modes and those under 50 cm⁻¹ raised to that, which understates the entropy of what is loosely bound.", "°C": [200, 300, 400], "forward": {"rev-vdW-DF2_zero_point_change_to_the_top_eV": -0.03, "rev-vdW-DF2_prefactor_over_the_top_at_300_°C_per_s": "3.2e+12", "log10_rate_constant_per_s": {"rev-vdW-DF2": [2.4, 4.2, 5.4], "r²SCAN+rVV10": [2.8, 4.5, 5.7], "optB88-vdW": [1.7, 3.6, 4.9], "RPBE": [-0.3, 1.9, 3.5], "range": [3.1, 2.6, 2.2], "range_without_RPBE": [1.1, 0.9, 0.8]}}, "backward": {"rev-vdW-DF2_zero_point_change_to_the_top_eV": 0.02, "rev-vdW-DF2_prefactor_over_the_top_at_300_°C_per_s": "9.9e+11", "log10_rate_constant_per_s": {"rev-vdW-DF2": [2.2, 3.9, 5.1], "r²SCAN+rVV10": [0.2, 2.2, 3.7], "optB88-vdW": [2.7, 4.3, 5.4], "RPBE": [-0.2, 1.9, 3.4], "range": [2.9, 2.4, 2.0], "range_without_RPBE": [2.5, 2.1, 1.7]}}}, "in_rev-vdW-DF2": {"apart": {"SiCl2N(C(CH3)(NCH(CH3)2))(CH(CH3)2)*": "N to 1 Si; Si to 1 Co and 2 Si", "iPr-amd*": "N to 1 Si; N to 1 Co and 1 Si", "SiCl2*": "Si to 1 Co and 1 Si"}, "along_the_path": {"before": {"eV_against_the_top_on_the_structures_mesh": -0.14, "parting_N17–Si28_Å": 1.98, "bonded": "N to 1 Co; N to 1 Si; Si to 1 Co and 2 Si"}, "top": {"eV_against_the_top_on_the_structures_mesh": 0.0, "parting_N17–Si28_Å": 2.51, "bonded": "N to 1 Co; N to 1 Si; Si to 1 Co and 2 Si"}, "after": {"eV_against_the_top_on_the_structures_mesh": -0.58, "parting_N17–Si28_Å": 3.77, "bonded": "N to 1 Co and 1 Si; N to 1 Si; Si to 1 Co and 1 Si"}}, "at_the_top": {"bonds_to_the_slab_Å": {"N6–Co(s)": [2.02], "N17–Si(s)": [1.9], "Si28–Co(s)": [2.17], "Si28–Si(s)": [2.63, 2.81]}, "own_bonds_Å": {"C1–C5": 1.51, "C5–N6": 1.31, "N6–C7": 1.51, "C7–C9": 1.53, "C7–C13": 1.53, "C5–N17": 1.39, "N17–C18": 1.51, "C18–C20": 1.53, "C18–C24": 1.53, "Si28–Cl29": 2.11, "Si28–Cl30": 2.09}, "bader_charge_e": -0.53, "bader_charges_e": {"C1": 0.03, "C5": 0.96, "N6": -1.08, "C7": 0.29, "C9": 0.01, "C13": 0.02, "N17": -1.33, "C18": 0.3, "C20": 0.01, "C24": 0.01, "Si28": 1.55, "Cl29": -0.72, "Cl30": -0.73}, "work_function_eV": {"clean": 5.15, "with_it": 4.04}, "d_band_centre_of_the_bonded_atoms_when_clean_eV": -1.25, "largest_move_of_a_slab_atom_Å": 0.53, "wavenumbers_cm-1": "110i 47 56 71 84 99 119 120 134 145 146 153 169 176 183 195 208 213 232 242 254 267 309 321 375 392 411 450 465 488 501 507 513 604 685 762 820 859 886 899 934 940 949 983 997 1010 1081 1104 1113 1116 1141 1150 1256 1290 1290 1341 1345 1347 1352 1363 1372 1374 1412 1416 1423 1426 1428 1435 1443 1444 1447 1465 1519 2934 2937 2940 2941 2951 2973 2983 2997 2999 3002 3010 3013 3019 3027 3028 3030 3150", "structure_Å": "C1 0.00 0.00 4.19; H2 -0.82 -0.65 4.47; H3 0.92 -0.39 4.64; H4 -0.21 0.99 4.62; C5 0.12 0.11 2.69; N6 -0.46 -0.72 1.85; C7 -1.20 -1.92 2.38; H8 -1.47 -2.46 1.47; C9 -0.32 -2.89 3.18; H10 -0.79 -3.88 3.16; H11 -0.18 -2.60 4.23; H12 0.67 -2.99 2.71; C13 -2.55 -1.63 3.07; H14 -3.11 -0.85 2.53; H15 -3.15 -2.55 3.02; H16 -2.47 -1.33 4.12; N17 0.84 1.20 2.19; C18 1.94 1.68 3.11; H19 1.46 1.81 4.09; C20 3.05 0.63 3.25; H21 3.72 0.92 4.08; H22 3.65 0.59 2.33; H23 2.67 -0.38 3.45; C24 2.55 3.04 2.74; H25 2.00 3.56 1.94; H26 2.56 3.71 3.61; H27 3.58 2.92 2.39; Si28 -0.82 3.02 1.74; Cl29 -2.26 1.94 2.84; Cl30 -0.37 4.46 3.19; Co(s) -0.41 -0.51 -0.16; Si(s) 0.88 1.33 0.29; Co(s) -0.40 3.15 -0.38; Si(s) -2.72 3.26 -0.06"}}, "notes": ["Whatever has over nine atoms other than H is in a wider cell than the rest. Each energy is taken against its own cell's clean slab."], "run_times": ["a search for a fragment's poses with the learned potential PET-MAD (174 atoms): 3,232 s on 16 vCPUs (Intel Xeon).", "a search for a step's saddles with the learned potential PET-MAD (174 atoms): 3,774 s on 16 vCPUs (Intel Xeon).", "rev-vdW-DF2 search for a saddle and its ends in our DFT code, with the learned potential PET-MAD choosing the steps (174 atoms): 2,184 s on 16 vCPUs (AMD EPYC).", "rev-vdW-DF2 relaxation of a slab in our DFT code (144 atoms): 66 s on 16 vCPUs (AMD EPYC).", "rev-vdW-DF2 single point on a slab in our DFT code, with a search for lower electronic states, 3 runs (144 to 174 atoms): 41 to 680 s each on 16 vCPUs (AMD EPYC).", "r²SCAN+rVV10 single point on a slab in our DFT code, with a search for lower electronic states, 2 runs (144 to 174 atoms): 256 to 320 s each on 16 vCPUs (AMD EPYC).", "optB88-vdW single point on a slab in our DFT code, with a search for lower electronic states, 2 runs (144 to 174 atoms): 76 to 294 s each on 16 vCPUs (AMD EPYC, Intel Xeon).", "RPBE single point on a slab in our DFT code, with a search for lower electronic states, 2 runs (144 to 174 atoms): 65 to 72 s each on 16 vCPUs (AMD EPYC).", "searches for saddles and their ends with a learned potential, and not DFT (174 atoms): 32 s on one shared H100.", "rev-vdW-DF2 force constants of an adsorbate by finite differences in our DFT code, 5 runs (174 atoms): 949 to 3,264 s each on 16 vCPUs (AMD EPYC, Intel Xeon)."]}